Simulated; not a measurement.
{"formula": "Tm", "space_group": "P6_3/mmc", "property": "the elastic constants, and the bulk, shear and Young's moduli", "method": {"name": "small strains, starting from the crystal as relaxed in r²SCAN", "program": "VASP 6.6.1", "run_in": "r²SCAN", "as_run": ["VASP strained the relaxed crystal, in r²SCAN."], "in_general": "The cell is strained slightly along each independent direction, its atoms are relaxed, and the elastic constants are read from the stresses, in the ground state's own method and magnetic order. The moduli are Hill's means for a dense polycrystal at 0 K. They say how a perfect crystal gives at first, and nothing of when it yields or breaks. Our DFT code, VASP or ABINIT gives the forces and stresses, and our own scripts fit the constants to them. Outside our DFT code they also relax the atoms, and they correct VASP's stress for its cutoff.", "caveats": ["Our PAW files hold the 4f electrons of Tm in the core, as those of a trivalent ion, so its 4f moments and levels are left out unless a method treats that shell by name."]}, "notes": ["VASP strained the relaxed crystal, in r²SCAN."], "structure": {"cell": {"a": 3.53, "c": 5.675}, "sites": [["Tm", "2c", "1/3", "2/3", 0.25]], "relaxed_in": "r²SCAN", "starting_structure": "a measured one from the Crystallography Open Database"}, "values": {"bulk_modulus_in_GPa": 46, "shear_modulus_in_GPa": 33, "Young's_modulus_in_GPa": 80}, "notes_on_the_results": {"notes": ["Elastic constants in GPa (atoms relaxed under strains of about 2%, x along a and y in the plane of a and b): C₁₁ = 94.0, C₁₂ = 32.4, C₁₃ = 18.3, C₃₃ = 90.2, C₄₄ = 33.0.", "A polycrystal, by Hill's mean: bulk modulus 46.1 GPa, shear modulus 33.2 GPa, Young's modulus 80.3 GPa, Poisson's ratio 0.21."]}, "run_times": {"this_calculation": ["The learned potential PET-OMat, finite-difference Hessian to precondition DFT's relaxation, 5 runs (2 atoms): 1 to 15 s each on 4 vCPUs (AMD EPYC), summing to 32 s.", "VASP, r²SCAN relaxation in a fixed cell for the elastic constants, 3 runs (2 atoms, 7,935 k-points, spin-polarised, 1 step): 92 s to 3.6 min each on 16 vCPUs, summing to 8.8 min.", "VASP, r²SCAN relaxation in a fixed cell for the elastic constants, 2 runs (2 atoms, 7,935 k-points, spin-polarised, 3 steps): 29 to 37 min each on 32 vCPUs (AMD EPYC).", "Together these used 37 vCPU-hours."]}}